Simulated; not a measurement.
{"material": "amorphous Ge₄₃Se₄₀Te₁₇", "nominal_atomic_percent": {"Ge": 43.0, "Se": 40.0, "Te": 17.0}, "how_its_cells_were_made": "A learned potential (a NEP) cooled 6 melts of about 100 atoms (starting temperature 1200 K) at 0.7 K/ps, under 0.3 GPa, and another, PET-MAD, annealed them. VASP, in r²SCAN+rVV10 without spin, then relaxed each glass's atoms and volume at 0 K. The melts were cooled under a load, which was chosen to bring six trial glasses near their measured densities. So fast a quench leaves more disorder than a real glass has, and the composition may really crystallise or unmix.", "cell": "Number 5 of 6. One cell's values scatter about the glass's.", "atoms_in_the_cell": {"Ge": 43, "Se": 40, "Te": 17}, "structure": {"method": "A learned potential's quench, last relaxed in r²SCAN+rVV10 by our DFT code.", "cubic_cell_side_angstrom": 14.304, "positions_angstrom": {"Ge": [[9.82, 4.49, 11.96], [12.41, 6.12, 9.14], [6.53, 3.2, 10.89], [4.61, 0.16, 11.47], [0.49, 4.24, 7.2], [13.12, 5.14, 11.65], [2.57, 12.36, 13.97], [11.77, 1.99, 14.09], [11.65, 12.29, 1.81], [8.71, 10.87, 9.65], [9.85, 10.71, 12.93], [2.19, 0.41, 5.92], [12.49, 10.91, 9.95], [9.75, 1.33, 3.15], [14.13, 0.42, 1.7], [4.62, 9.1, 7.46], [1.39, 7.79, 10.05], [7.23, 2.61, 3.24], [2.74, 6.28, 14.28], [12.0, 10.69, 4.57], [9.81, 7.63, 4.52], [7.85, 9.15, 3.61], [3.24, 1.3, 0.25], [7.17, 12.27, 6.12], [4.5, 9.15, 11.41], [4.81, 6.19, 9.05], [10.39, 7.85, 10.73], [6.85, 10.84, 0.86], [14.05, 0.91, 8.11], [10.37, 5.73, 3.01], [12.72, 5.62, 2.21], [7.5, 13.15, 3.75], [5.03, 11.78, 13.73], [9.01, 4.19, 5.97], [1.0, 7.11, 3.32], [7.76, 1.17, 7.92], [12.39, 9.03, 11.71], [4.14, 8.33, 2.79], [2.97, 0.99, 9.32], [5.62, 0.9, 6.6], [11.2, 13.96, 6.33], [13.33, 3.71, 0.72], [6.55, 5.88, 1.84]], "Se": [[11.95, 0.17, 8.71], [5.49, 11.5, 11.41], [2.96, 5.98, 2.55], [9.55, 2.73, 7.78], [0.02, 1.75, 5.9], [6.27, 7.05, 3.91], [8.46, 9.14, 11.71], [8.83, 5.44, 1.22], [10.64, 12.15, 11.16], [14.25, 7.54, 12.08], [13.57, 11.04, 2.87], [12.31, 0.09, 3.2], [12.02, 8.38, 5.09], [5.55, 3.72, 1.87], [13.22, 0.08, 13.82], [8.88, 13.3, 7.66], [3.68, 2.21, 7.19], [7.67, 3.97, 12.83], [9.63, 1.78, 0.75], [9.98, 11.42, 3.58], [2.22, 14.29, 12.55], [6.33, 4.36, 8.83], [12.4, 4.17, 7.74], [13.85, 7.57, 1.46], [0.64, 2.6, 2.11], [9.34, 6.43, 6.6], [6.06, 8.2, 9.38], [13.93, 5.42, 4.3], [9.32, 5.79, 10.03], [1.47, 13.52, 8.08], [11.62, 9.5, 13.93], [12.42, 11.87, 6.59], [0.42, 4.08, 13.16], [5.13, 12.97, 7.27], [8.09, 8.87, 1.06], [6.8, 3.81, 5.32], [11.32, 5.8, 13.27], [10.63, 3.59, 4.25], [4.01, 6.68, 6.92], [7.43, 1.04, 10.3]], "Te": [[11.31, 2.4, 11.51], [4.18, 2.87, 11.88], [8.66, 12.55, 14.3], [5.56, 11.34, 3.08], [2.19, 13.52, 2.04], [0.87, 2.68, 9.66], [0.2, 7.27, 7.85], [5.44, 0.7, 3.99], [7.42, 9.79, 6.73], [5.42, 6.91, 14.01], [3.0, 9.04, 14.19], [2.93, 5.85, 10.87], [2.5, 10.06, 9.83], [2.13, 9.03, 4.59], [10.73, 9.32, 8.52], [0.7, 10.69, 13.67], [5.71, 0.03, 14.21]]}}, "density": {"method": "The volume that VASP's r²SCAN+rVV10 gave after the learned potential's quench.", "known_error": "It was about 4% under the measured density in 32 chalcogenide glasses and films.", "g_per_cm3": 4.8}, "thermal_conductivity": {"method": "Calculated by the harmonic theory of Allen and Feldman, in r²SCAN+rVV10 without spin, by our plane-wave PAW DFT code. That relaxed the cell's atoms again at its volume, to 0.003 eV/Å, and found its force constants by perturbation theory, at 300 eV and Γ. They were interpolated to 4×4×4 wavevectors, with the long-ranged forces of the Born charges. A mode's diffusivity sums its couplings to the others by the heat flux, and we gave that sum's delta function a Gaussian's standard deviation of 0.38 meV, which is four spacings of the lower half of the modes. The modes have Bose–Einstein statistics, and the structure is frozen at every temperature. Anharmonicity, the long free paths of sound waves, any electrons' heat and a film's interfaces are left out.", "known_error": "It usually reads low, and it failed its check on changes. For about 35 chalcogenide glasses and films at room temperature, it gave a median of about 0.75 of the measured value, and 0.6 to 1.15 for eight in ten. Most bulk selenides read about 0.7, as did Ge₂Sb₂Te₅, the best-measured film, while one laboratory's films and two Te-rich glasses mostly read high. It followed the changes among bulk Ge–Ga–Se glasses, but among like tellurides it did worse than assuming none. Other temperatures are unchecked, and many such glasses soften or crystallise below 600 K.", "at_300_k_w_per_m_k": 0.153, "along_x_y_and_z_at_300_k_w_per_m_k": [0.177, 0.154, 0.129], "by_temperature_w_per_m_k": {"100 K": 0.138, "150 K": 0.146, "200 K": 0.15, "250 K": 0.152, "300 K": 0.153, "400 K": 0.154, "500 K": 0.155, "600 K": 0.155}}, "dielectric_response": {"method": "Perturbation theory in r²SCAN+rVV10 by our DFT code, on one shifted k-point, with the ions' part from the harmonic modes at Γ. One soft mode can dominate that part in a cell.", "known_error": "These weren't checked against measurements, and defect levels in a quenched cell's gap can inflate them. In 99 chalcogenide cells the electronic constant was a median 6% above that of a method in VASP, and the static one 9%. In this cell, the program warned that the k-points may be too few for this response.", "electronic_dielectric_constant": 10.4, "static_dielectric_constant": 19.2, "mean_born_charges_e": {"Ge": 2.19, "Se": -1.78, "Te": -1.34}}, "run_times": ["r²SCAN+rVV10 relaxation, perturbation theory with a field and Allen–Feldman sums in our DFT code (100 atoms): 1,151 s on 16 vCPUs (AMD EPYC)."]}